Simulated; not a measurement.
{"formula": "Rb3Sr2NpO6", "space_group": "C2/m", "property": "electric field gradients and quadrupole couplings", "method": {"name": "r²SCAN+U (U = 1 eV on Np)", "program": "dft", "known_error": "In our tests on 74 crystals, none a known magnet or with a U, 83 quadrupole couplings lay typically 10% from the measured ones, but small ones can be far off, and in four salts with nearly degenerate d orbitals Fe's Mössbauer splittings were mostly 1.6 to 3 times too large."}, "notes": ["The gradients are for atoms at rest. Vzz is the tensor's principal value of largest size. A coupling is the size of eQVzz/h, for the isotope's tabulated quadrupole moment Q (Stone, IAEA, INDC(NDS)-0833, 2021). A site's number counts its element's sites in the structure's order.", "Spin–orbit coupling is left out, which can move the gradients at and beside Np. In our tests it moved some heavy elements' by next to nothing, and Bi's in Bi₂Se₃ by over half.", "The gradients are those of the magnetic state, whose order, uneven filling of the orbitals or slight distortion can give a site a gradient or an asymmetry that the structure's symmetry forbids. Where it makes a site's atoms differ, the largest is given. An NQR line leaves out the hyperfine field of that order, which would split it.", "The remaining notes are on the crystal's structure and ground state.", "The ground state's moments on neptunium are the spins alone, without the orbital moments that spin–orbit coupling brings. The real moments on neptunium, and their order, may be quite different, or they may vanish.", "With spin–orbit coupling a gap in r²SCAN+U is usually too narrow, so it needn't be nearer the real one than the gap without.", "r²SCAN+U can choose the wrong magnetic order, or give one to a crystal that really has none."], "caution": "The crystal's structure or ground state is in some doubt; see the notes after the results.", "structure": {"cell": {"a": 6.339, "b": 10.903, "c": 6.808, "beta": 107.82}, "sites": [["Rb", "2a", 0, 0, 0], ["Rb", "4g", 0, 0.3308, 0], ["Sr", "4h", 0, 0.1661, 0.5], ["Np", "2d", 0, 0.5, 0.5], ["O", "4i", 0.2694, 0, 0.684], ["O", "8j", 0.2069, 0.3558, 0.6822]], "relaxed_in": "r²SCAN+U (U = 1 eV on Np)", "starting_structure": "a calculated one from the Alexandria database"}, "values": {"sites": {"Rb1": {"Vzz_1e21_V_per_m2": -12.8, "asymmetry": 0.09, "Vzz_axis": "at 34° to its shortest bond (to O)", "isotope": "87Rb", "quadrupole_coupling_size_MHz": 41.2, "highest_NQR_line_MHz": 20.6}, "Rb2": {"Vzz_1e21_V_per_m2": -10.1, "asymmetry": 0.11, "Vzz_axis": "at 32° to its shortest bond (to O)", "isotope": "87Rb", "quadrupole_coupling_size_MHz": 32.7, "highest_NQR_line_MHz": 16.4}, "Sr": {"Vzz_1e21_V_per_m2": 8.85, "asymmetry": 0.07, "isotope": "87Sr", "quadrupole_coupling_size_MHz": 65.2, "highest_NQR_line_MHz": 10.9}, "Np": {"Vzz_1e21_V_per_m2": null}, "O1": {"Vzz_1e21_V_per_m2": 1.66, "asymmetry": 0.23, "isotope": "17O", "quadrupole_coupling_size_MHz": 1.03, "highest_NQR_line_MHz": 0.306}, "O2": {"Vzz_1e21_V_per_m2": 1.68, "asymmetry": 0.5, "isotope": "17O", "quadrupole_coupling_size_MHz": 1.04, "highest_NQR_line_MHz": 0.298}}}, "ground_state": {"method": "r²SCAN+U", "program": "dft", "energy_above_hull_meV_per_atom": 0, "magnetic_order": "ferromagnetic", "kind_of_order_is_decided_in_this_method": false}, "notes_on_the_results": {"notes": ["In 10²¹ V/m², Vzz comes out as +21.4 (asymmetry 0.52) at Np. That isn't given as a value, since the f shell may be partly filled, and this calculation can't be relied on for which of its orbitals are filled.", "The remaining notes are on the crystal's structure and ground state.", "The magnetic order is undecided, since the lowest states are too close to rank with confidence.", "The gap depends on the order: in r²SCAN+U and on the same k-points, another state, with opposed spins and no net moment, has a gap that is 0.08 eV wider.", "The electrons with a U may settle in several states, and this is the lowest that a search found in this cell."]}, "run_times": {"this_property": ["r²SCAN+U single point with electric field gradients (12 atoms, 192 k-points, spin-polarised): 38 s on 16 vCPUs (Intel Xeon)."]}}